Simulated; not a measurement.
{"formula": "KBiW2O8", "space_group": "C2/c", "property": "phonon spectrum", "method": {"name": "harmonic phonons by finite displacements in r²SCAN", "program": "The DFT code for the forces and phonopy 4.13 for the interpolation, with our own scripts for the force constants and sums", "known_error": "In our tests of r²SCAN on insulators without moments, the highest optical frequency at Γ, without any longitudinal shift, was typically 1.3% from the measured one (91 crystals) and the entropy at 298 K 1.2% (62), with nine in ten within about 6 and 4%, but one soft polar mode was 30% too low."}, "notes": ["The force constants are from frozen waves at 6 distinct wavevectors, on a superlattice that is at least 15 Å across.", "The LO–TO splitting is from Born charges and ε∞ found by perturbation theory with r²SCAN.", "The optical frequencies at Γ are without the shift of the longitudinal modes.", "The sums over the modes are given whether or not the crystal survives to each temperature, and leave out anharmonicity and thermal expansion.", "An instability between the calculated wavevectors could be missed, as could a weak one to a uniform strain.", "The Debye temperature is that of a Debye spectrum with the same mean frequency, and can lie far from the usual one, which rests on the sound waves.", "The dispersion's lines are in the reciprocal axes of the conventional cell, and run from Γ up to the wave that doubles the primitive cell. A point with * is interpolated, which is least sure for the lowest branches, and can make a real mode imaginary. At ζ = 0 the longitudinal modes have their shift for that direction.", "Wavevectors q are in the reciprocal axes of the conventional cell. After ≡ comes the shortest equivalent one.", "The vibrations are calculated without spin–orbit coupling, which can shift them with such heavy atoms.", "The remaining notes are on the crystal's structure and ground state.", "With spin–orbit coupling a gap in r²SCAN is usually too narrow, so it needn't be nearer the real one than the gap without."], "values": {"has_imaginary_modes": false, "highest_frequency_cm-1": 940, "optical_frequencies_at_gamma_cm-1": [55, 63, 69, 72, 76, 80, 88, 89, 91, 103, 104, 104, 112, 118, 118, 124, 131, 138, 140, 148, 150, 159, 179, 189, 198, 207, 221, 231, 240, 250, 255, 276, 279, 290, 292, 306, 313, 318, 331, 333, 341, 348, 363, 379, 389, 393, 399, 418, 419, 427, 434, 518, 520, 565, 585, 632, 641, 700, 717, 717, 741, 751, 760, 778, 802, 857, 875, 922, 933], "highest_longitudinal_frequency_at_gamma_cm-1": 935, "frequencies_at_zone_boundary_cm-1": {"q = (1, 0, 0) ≡ (0, 1, 0)": [26, 47, 49, 67, 69, 77, 83, 83, 92, 93, 94, 104, 106, 114, 116, 125, 129, 133, 139, 142, 145, 149, 149, 156, 161, 167, 184, 197, 223, 224, 229, 244, 247, 273, 282, 283, 286, 291, 306, 311, 320, 329, 337, 353, 364, 367, 382, 391, 392, 397, 416, 418, 422, 425, 517, 519, 560, 568, 644, 675, 686, 692, 732, 746, 768, 783, 790, 855, 865, 902, 934, 936], "q = (1/2, 1/2, 1/2)": [42, 46, 50, 68, 70, 73, 80, 82, 86, 88, 93, 102, 103, 106, 110, 116, 117, 123, 125, 132, 133, 139, 155, 164, 180, 187, 193, 200, 207, 215, 226, 234, 245, 250, 264, 277, 280, 285, 297, 319, 332, 335, 352, 357, 366, 371, 384, 393, 397, 403, 407, 413, 427, 431, 517, 520, 563, 573, 637, 656, 696, 708, 737, 747, 776, 780, 804, 852, 895, 902, 911, 922], "q = (1/2, 1/2, 0)": [44, 46, 53, 58, 59, 74, 74, 85, 88, 91, 100, 103, 103, 107, 114, 120, 121, 125, 128, 135, 143, 147, 150, 156, 163, 170, 183, 199, 209, 220, 232, 243, 254, 262, 278, 281, 284, 295, 301, 306, 308, 313, 339, 355, 368, 379, 380, 392, 397, 400, 417, 423, 425, 435, 516, 523, 552, 633, 649, 660, 700, 708, 735, 749, 762, 764, 790, 822, 877, 890, 924, 940], "q = (1, 0, 1/2)": [53, 53, 60, 60, 72, 72, 85, 85, 91, 91, 101, 101, 106, 106, 110, 110, 123, 123, 128, 128, 143, 143, 175, 175, 176, 176, 195, 195, 206, 206, 240, 240, 251, 251, 275, 275, 278, 278, 300, 300, 313, 313, 354, 354, 382, 382, 396, 396, 404, 404, 416, 416, 430, 430, 521, 521, 559, 559, 636, 636, 712, 712, 744, 744, 772, 772, 827, 827, 901, 901, 924, 924], "q = (0, 0, 1/2)": [60, 60, 63, 63, 75, 75, 82, 82, 88, 88, 96, 96, 102, 102, 113, 113, 117, 117, 121, 121, 129, 129, 153, 153, 181, 181, 196, 196, 210, 210, 229, 229, 252, 252, 259, 259, 276, 276, 312, 312, 329, 329, 348, 348, 374, 374, 393, 393, 405, 405, 411, 411, 422, 422, 517, 517, 619, 619, 653, 653, 702, 702, 740, 740, 769, 769, 815, 815, 893, 893, 914, 914]}, "dispersion_cm-1": {"(ζ, 0, 0)": {"ζ = 0": [0, 0, 0, 55, 63, 72, 76, 80, 82, 88, 89, 92, 104, 104, 112, 116, 118, 124, 131, 138, 139, 140, 149, 150, 159, 179, 189, 198, 207, 221, 231, 244, 250, 255, 276, 280, 290, 292, 306, 313, 319, 331, 333, 341, 363, 363, 379, 393, 399, 417, 418, 427, 429, 434, 518, 520, 585, 632, 641, 648, 700, 717, 729, 751, 760, 778, 778, 802, 875, 901, 922, 933], "ζ = 1/2*": [39, 47, 54, 63, 67, 70, 78, 86, 86, 94, 99, 102, 104, 107, 114, 118, 122, 126, 133, 136, 141, 144, 148, 157, 158, 175, 183, 196, 214, 223, 230, 246, 251, 257, 282, 287, 291, 291, 299, 299, 311, 312, 337, 356, 369, 370, 385, 396, 400, 413, 417, 419, 420, 429, 518, 523, 570, 616, 646, 658, 699, 704, 735, 754, 761, 771, 790, 823, 870, 901, 924, 938], "ζ = 1": [26, 47, 49, 67, 69, 77, 83, 83, 92, 93, 94, 104, 106, 114, 116, 125, 129, 133, 139, 142, 145, 149, 149, 156, 161, 167, 184, 197, 223, 224, 229, 244, 247, 273, 282, 283, 286, 291, 306, 311, 320, 329, 337, 353, 364, 367, 382, 391, 392, 397, 416, 418, 422, 425, 517, 519, 560, 568, 644, 675, 686, 692, 732, 746, 768, 783, 790, 855, 865, 902, 934, 936]}, "(0, ζ, 0)": {"ζ = 0": [0, 0, 0, 55, 63, 69, 72, 76, 80, 88, 91, 93, 103, 104, 108, 112, 117, 124, 131, 137, 138, 148, 150, 158, 179, 189, 198, 198, 211, 221, 231, 240, 250, 255, 279, 279, 290, 292, 306, 313, 318, 331, 333, 348, 350, 363, 381, 389, 393, 399, 419, 425, 434, 474, 518, 520, 565, 632, 641, 642, 700, 717, 717, 741, 760, 778, 782, 857, 857, 875, 933, 935], "ζ = 1/2*": [22, 32, 46, 58, 64, 75, 77, 77, 79, 89, 97, 100, 103, 110, 110, 114, 123, 128, 131, 141, 142, 151, 151, 159, 170, 184, 186, 196, 210, 226, 230, 243, 246, 257, 279, 284, 284, 292, 302, 320, 324, 328, 334, 353, 358, 364, 381, 387, 391, 400, 420, 421, 428, 447, 517, 520, 567, 587, 635, 667, 690, 710, 732, 744, 763, 780, 784, 854, 862, 891, 934, 935], "ζ = 1": [26, 47, 49, 67, 69, 77, 83, 83, 92, 93, 94, 104, 106, 114, 116, 125, 129, 133, 139, 142, 145, 149, 149, 156, 161, 167, 184, 197, 223, 224, 229, 244, 247, 273, 282, 283, 286, 291, 306, 311, 320, 329, 337, 353, 364, 367, 382, 391, 392, 397, 416, 418, 422, 425, 517, 519, 560, 568, 644, 675, 686, 692, 732, 746, 768, 783, 790, 855, 865, 902, 934, 936]}, "(0, 0, ζ)": {"ζ = 0": [0, 0, 0, 55, 63, 69, 76, 80, 87, 88, 89, 91, 104, 104, 112, 115, 118, 123, 124, 131, 138, 140, 150, 159, 160, 179, 189, 198, 207, 221, 231, 243, 250, 255, 276, 283, 290, 296, 306, 313, 328, 331, 333, 341, 363, 379, 379, 393, 399, 411, 418, 423, 427, 434, 518, 520, 585, 632, 641, 651, 700, 717, 718, 751, 760, 778, 795, 802, 875, 886, 922, 933], "ζ = 1/4*": [38, 38, 56, 62, 65, 73, 74, 79, 83, 89, 91, 96, 98, 105, 109, 116, 117, 121, 123, 128, 130, 140, 152, 155, 162, 186, 191, 199, 203, 218, 226, 239, 254, 264, 268, 270, 278, 280, 305, 315, 323, 333, 344, 355, 357, 381, 389, 392, 398, 407, 413, 419, 420, 430, 517, 520, 593, 638, 642, 662, 688, 709, 738, 745, 763, 776, 806, 807, 876, 897, 914, 927], "ζ = 1/2": [60, 60, 63, 63, 75, 75, 82, 82, 88, 88, 96, 96, 102, 102, 113, 113, 117, 117, 121, 121, 129, 129, 153, 153, 181, 181, 196, 196, 210, 210, 229, 229, 252, 252, 259, 259, 276, 276, 312, 312, 329, 329, 348, 348, 374, 374, 393, 393, 405, 405, 411, 411, 422, 422, 517, 517, 619, 619, 653, 653, 702, 702, 740, 740, 769, 769, 815, 815, 893, 893, 914, 914]}}, "density_of_states": {"bin_width_cm-1": 50, "percent_of_modes": [3, 13, 15, 8, 6, 9, 6, 9, 7, 0, 3, 2, 2, 2, 4, 4, 2, 2, 4]}, "mean_frequency_cm-1": 345, "mean_frequency_by_element_cm-1": {"K": 107, "Bi": 93, "W": 198, "O": 443}, "debye_temperature_of_the_mean_frequency_K": 662, "widest_gap_cm-1": 42, "branch_groups": [{"branches": 54, "range_cm-1": [0, 474], "kinetic_energy_percent": {"O": 57, "W": 20, "Bi": 11, "K": 11}}, {"branches": 2, "range_cm-1": [516, 524], "kinetic_energy_percent": {"O": 100}}, {"branches": 16, "range_cm-1": [548, 940], "kinetic_energy_percent": {"O": 94}}], "zero_point_energy_meV_per_atom": 64.2, "vibrational_free_energy_meV_per_atom": {"50 K": 64, "100 K": 61, "200 K": 48, "298 K": 28, "600 K": -71, "1000 K": -258}, "vibrational_entropy_J_per_K_mol_atoms": {"50 K": 2.6, "100 K": 7.6, "200 K": 16.5, "298 K": 23.5, "600 K": 38.5, "1000 K": 50.6}, "isochoric_heat_capacity_J_per_K_mol_atoms": {"50 K": 4.8, "100 K": 9.9, "200 K": 15.9, "298 K": 19.2, "600 K": 23.0, "1000 K": 24.2}, "isochoric_specific_heat_at_298_K_J_per_g_K": 0.31, "mean_on_site_force_constant_N_per_m": {"K": 29, "Bi": 152, "W": 796, "O": 240}, "rms_displacement_along_one_axis_at_298_K_Å": {"K": 0.141, "Bi": 0.089, "W": 0.072, "O": 0.102}, "rms_displacement_along_one_axis_at_0_K_Å": {"K": 0.065, "Bi": 0.033, "W": 0.029, "O": 0.06}, "rms_displacement_by_axis_at_298_K_Å": {"K": {"a": 0.149, "b": 0.138, "c": 0.142}, "Bi": {"a": 0.099, "b": 0.081, "c": 0.086}, "W": {"a": 0.076, "b": 0.073, "c": 0.073}, "O": {"a": 0.109, "b": 0.103, "c": 0.103}}}, "structure": {"cell": {"a": 10.845, "b": 10.626, "c": 7.624, "beta": 131.11}, "sites": [["K", "4e", 0, 0.2053, 0.25], ["Bi", "4e", 0, 0.777, 0.25], ["W", "8f", 0.1945, 0.5007, 0.7342], ["O", "8f", 0.0214, 0.3941, 0.9741], ["O", "8f", 0.1301, 0.0817, 0.6863], ["O", "8f", 0.1903, 0.4308, 0.4432], ["O", "8f", 0.2244, 0.1547, 0.1341]], "relaxed_in": "r²SCAN", "starting_structure": "a calculated one from the Materials Project"}, "ground_state": {"method": "r²SCAN", "program": "dft", "energy_above_hull_meV_per_atom": 0, "magnetic_order": "none"}, "notes_on_the_results": {"notes": ["The zone's boundary is listed only where a wave doubles the cell. The softest mode there has 47% of its kinetic energy on W, 37% on Bi and 15% on O, and moves the atoms mostly along a. O moves furthest.", "The remaining notes are on the crystal's structure and ground state.", "Without spin–orbit coupling, a wide gap in r²SCAN of an oxide of Bi is typically within about 10% of the measured edge of absorption."]}, "run_times": {"this_property": ["r²SCAN single point (24 atoms, 4×4×4 k-mesh): 29 s on 4 vCPUs (AMD EPYC).", "r²SCAN single point, 167 runs: from 12 s (24 atoms, 4×4×4 k-mesh) to 56 s (48 atoms, 32 k-points) on 16 vCPUs (AMD EPYC), summing to 91 min.", "r²SCAN DFPT permittivity and Born charges with their ground state (24 atoms, 3×3×3 k-mesh, further k-points of its own for the field's response): 22 s on 16 vCPUs (AMD EPYC).", "phonopy, phonon spectrum and thermal properties from given force constants (24 atoms): 7 s on 4 vCPUs (AMD EPYC).", "phonopy, phonon density of states from given force constants (24 atoms): 3 s on 4 vCPUs (AMD EPYC).", "phonopy, phonon dispersion from given force constants (24 atoms): 2 s on 4 vCPUs (AMD EPYC).", "Together these used 25 vCPU-hours."]}}